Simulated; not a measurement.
{"formula": "PbZrO3", "space_group": "Pbam", "property": "a dopant's or impurity's charge states, levels and formation energy", "of": {"defect": "Be on Pb's site", "site": ["Pb", "4g", 0.2027, 0.1301, 0]}, "series": ["Guests on Pb's site in PbZrO3 (Pbam)", "Be on Pb's site in different crystals"], "results": {"r²SCAN": {"method": {"name": "r²SCAN supercell at one k-point, searched from several starting structures in PBEsol, corrected for its size, and set against HSE06's band edges, with the energies of the states that are stable or nearly so from a larger supercell of 160 atoms", "program": "VASP 6.6.1 for the supercells and the alignment of the band edges, and our DFT code for the host's permittivities, gap in HSE06 and competing phases, with our own scripts for the search, the relaxations and the size correction", "known_error": "As it's run here, against 16 measured levels of s and p elements on a site (12 in Si or Ge), this method was 0.09 eV off on average, or 7% of the gap (34% at worst), where guessing mid-gap is 31% off. That passed our mark. It gave no value for 2 more. The tests of the method as it's run here weren't blind: the calculation, and our rules for which values count, were refined after results on those cases had been seen, though nothing was fitted to them. Formation energies were checked only for 8 interstitial 3d metals in Si, and were 0.43 eV (16%) from measured ones on average, and mostly too low.", "formation_energies": "They are VASP's, all shifted by under 0.01 eV, which is our DFT code's difference from it on single points at a charge of 0, each with its own elements. That is because VASP's PAW files here are lighter."}, "values": {"host_band_gap_in_HSE06_eV": 3.85, "stable_charges": [0, -2], "further_charges_may_be_stable": true, "transition_levels": [{"charges": "0/-2", "above_valence_band_eV": 3.71, "below_conduction_band_eV": 0.15}], "formation_energy_with_fermi_level_at_valence_band_top_eV": {"0": 1.49, "-1": 5.63, "-2": 8.91}, "formation_energy_with_fermi_level_in_mid_gap_eV": 1.49, "growth_for_these_energies": {"favours_the_defect": "most", "chemical_potentials_from_elements_at_0_K_eV": {"Be": -4.85, "Pb": -1.39}, "in_equilibrium_with": ["the phases into which the crystal would decompose, in its place", "solid PbO from the Materials Project", "solid BeO from the Materials Project"]}}, "bader_charges": {"method": "Bader's partition of r²SCAN's density in our DFT code, on VASP's structures and spins, in units of e. They are usually much smaller than formal charges.", "by_the_cell's_charge": {"0": {"guest": 1.75, "atom_that_it_replaces": 1.37, "nearest_neighbours": [{"element": "O", "count": 3, "mean_charge": -1.52, "in_the_perfect_crystal": -1.35}]}, "−2": {"guest": 1.74, "atom_that_it_replaces": 1.37, "nearest_neighbours": [{"element": "O", "count": 3, "mean_charge": -1.53, "in_the_perfect_crystal": -1.35}]}}}, "second_code": {"method": "Our DFT code repeated the stable states in r²SCAN as single points on VASP's structures and spins, with its own PAW files and its own energies of the elements. It then searched each for a lower electronic state, with the spin free and the atoms held. The structures, the band edges, any change in a larger supercell and any hydrogen-like estimate are taken from the first calculation, so those aren't checked. For a localised carrier only the closed shell at its structure was repeated, since its energy is taken from that.", "levels_above_valence_band": {"(0/−2)": {"VASP_eV": 3.71, "dft_eV": 3.71, "difference_as_percent_of_the_gap": 0.0}}, "formation_energy_from_the_elements_in_mid_gap": {"VASP_eV": -1.97, "dft_eV": -1.97, "difference_as_percent": 0.2}, "search_by_charge": {"0": "It found no state more than 0.05 eV lower.", "−2": "It found no state more than 0.05 eV lower."}}}, "HSE06": {"method": {"name": "HSE06 supercell at one k-point, with the atoms relaxed from where r²SCAN left them after a search in PBEsol, and corrected for its size, with r²SCAN's changes of energy in a larger supercell of 160 atoms", "program": "Our DFT code, after the semilocal runs in VASP 6.6.1, with our own scripts for the search, the relaxations and the size correction", "known_error": "As it's run here, against 18 measured levels of s and p elements on a site (13 in Si or Ge), this method was 0.08 eV off on average, or 9% of the gap (36% at worst), and mostly too high, where guessing mid-gap is 32% off. That passed our mark. The tests of the method as it's run here weren't blind: the calculation, and our rules for which values count, were refined after results on those cases had been seen, though nothing was fitted to them."}, "values": {"host_band_gap_eV": 3.93, "stable_charges": null, "transition_levels": [{"charges": "+2/0", "above_valence_band_eV": null, "below_conduction_band_eV": null}, {"charges": "0/-2", "above_valence_band_eV": 3.72, "below_conduction_band_eV": 0.2}]}}, "DD-RSH-CAM": {"method": {"name": "DD-RSH-CAM supercell at one k-point, with the atoms relaxed from where r²SCAN left them after a search in PBEsol, and corrected for its size, with r²SCAN's changes of energy in a larger supercell of 160 atoms", "program": "Our DFT code, after the semilocal runs in VASP 6.6.1, with our own scripts for the search, the relaxations and the size correction", "known_error": "As it's run here, against 16 measured levels of s and p elements on a site (13 in Si or Ge), this method was 0.10 eV off on average, or 10% of the gap (42% at worst), and mostly too high, where guessing mid-gap is 31% off. That passed our mark. It gave no value for 2 more. The tests of the method as it's run here weren't blind: the calculation, and our rules for which values count, were refined after results on those cases had been seen, though nothing was fitted to them."}, "values": {"stable_charges": null, "transition_levels": null}}}, "formation_energy_from_the_elements_in_mid_gap": {"about": "The guest comes from its element at 0 K, and any atom that it replaces returns to its own, so no compound limits their chemical potentials. The Fermi level is in the middle of HSE06's gap, and each method has its own lowest charge there. The elements have r²SCAN's structures and magnetic orders in each method, but for weak moments and moves worth under 0.05 eV, and any change that r²SCAN found in a larger supercell is added in each. Unless it's noted otherwise, the r²SCAN and rev-vdW-DF2 values are VASP's, shifted by our DFT code's difference from it on single points in r²SCAN. The HSE06 value comes from the same code and supercells as its levels, with no dispersion forces. The rev-vdW-DF2 value comes from single points in VASP on r²SCAN's structures and spins, at each charge within 0.5 eV of the lowest in r²SCAN. HSE06's and rev-vdW-DF2's formation energies haven't been checked against measurements.", "r²SCAN": {"program": "VASP, shifted towards our DFT code", "charge": 0, "energy_eV": -1.97}, "HSE06": {"program": "our DFT code", "charge": 0, "energy_eV": -2.33, "by_charge_with_fermi_level_at_valence_band_top_eV": {"0": -2.33, "−2": 5.11}}, "rev-vdW-DF2": {"program": "VASP, shifted towards our DFT code", "charge": 0}}, "explaining_quantities": {"about": "These are for the first supercell, and the charges that came out stable, except those whose energy is only an estimate. Each functional relaxes from the last one's structure, and stops once it's predicted to gain under 8 meV more (16 in r²SCAN, after its first step), so distances may be a few hundredths of an Å off its own minimum, or still the last one's. One k-point can split bonds that should be equal, by as much as 6% for a soft centre in a narrow gap, and so a splitting of that size doesn't show a real distortion. A guest's move off its site may be false too. Orbitals are Kohn–Sham ones at the supercell's one k-point, which misses the band edges, and count from that functional's own valence-band top with no correction for the cell's charge, so they aren't transition levels. The nearest atoms needn't all be bonded.", "host_band_edges_on_r²SCAN's_structure_with_the_mean_potentials_aligned": {"r²SCAN": {"valence_band_top_eV": 0.0, "conduction_band_bottom_eV": 3.27}, "HSE06": {"valence_band_top_eV": -0.44, "conduction_band_bottom_eV": 3.41}}, "host_static_permittivity_in_r²SCAN_principal_values": [45.6, 101.4, 156.6], "r²SCAN": {"moments_and_shares": "within VASP's atomic spheres", "nearest_atoms_of_the_replaced_atom_Å": {"O": [2.42, 2.45, 2.45, 2.68]}, "by_charge": {"+1": {"is_settled": false, "nearest_atoms_Å": {"O": [1.54, 1.54, 1.59], "Zr": [2.72]}, "guest_off_its_site_Å": 1.36, "largest_move_of_a_host_atom_Å": 0.4, "percent_of_the_trapped_carrier_on_the_guest": 0}, "0": {"nearest_atoms_Å": {"O": [1.55, 1.55, 1.59], "Zr": [2.74]}, "guest_off_its_site_Å": 1.37, "largest_move_of_a_host_atom_Å": 0.39, "the_cell's_moment_μB": 0, "highest_filled_orbital": {"eV": -0.24, "percent_on_the_guest": 0}, "lowest_empty_orbital": {"eV": 3.87, "percent_on_the_guest": 0}}, "-2": {"nearest_atoms_Å": {"O": [1.54, 1.54, 1.57], "Zr": [2.71]}, "guest_off_its_site_Å": 1.52, "largest_move_of_a_host_atom_Å": 1.26, "the_cell's_moment_μB": 0, "highest_filled_orbital": {"eV": 2.15, "percent_on_the_guest": 0}, "lowest_empty_orbital": {"eV": 3.71, "percent_on_the_guest": 0}}}}, "HSE06": {"moments_and_shares": "Hirshfeld's and Voronoi's, in our DFT code", "nearest_atoms_of_the_replaced_atom_Å": {"O": [2.38, 2.43, 2.43, 2.74]}, "by_charge": {"+2": {"is_settled": false, "nearest_atoms_Å": {"O": [1.53, 1.58, 1.59], "Zr": [2.69]}, "guest_off_its_site_Å": 1.82, "largest_move_of_a_host_atom_Å": 0.71, "the_cell's_moment_μB": 0, "highest_filled_orbital": {"eV": -0.26, "percent_on_the_guest": 0}, "lowest_empty_orbital": {"eV": 2.14, "percent_on_the_guest": 0}}, "0": {"is_settled": false, "nearest_atoms_Å": {"O": [1.55, 1.56, 1.56], "Zr": [2.73]}, "guest_off_its_site_Å": 1.36, "largest_move_of_a_host_atom_Å": 0.39, "the_cell's_moment_μB": 0, "highest_filled_orbital": {"eV": -0.31, "percent_on_the_guest": 0}, "lowest_empty_orbital": {"eV": 4.53, "percent_on_the_guest": 0}}, "-2": {"is_settled": false, "nearest_atoms_Å": {"O": [1.55, 1.55, 1.56], "Zr": [2.71]}, "guest_off_its_site_Å": 1.54, "largest_move_of_a_host_atom_Å": 1.24, "the_cell's_moment_μB": 0, "highest_filled_orbital": {"eV": 2.34, "percent_on_the_guest": 1}, "lowest_empty_orbital": {"eV": 4.37, "percent_on_the_guest": 0}}}}, "DD-RSH-CAM": {"moments_and_shares": "Hirshfeld's and Voronoi's, in our DFT code", "nearest_atoms_of_the_replaced_atom_Å": {"O": [2.35, 2.39, 2.4]}, "by_charge": {"+2": {"is_settled": false, "nearest_atoms_Å": {"O": [1.52, 1.57, 1.58]}, "guest_off_its_site_Å": 1.87, "largest_move_of_a_host_atom_Å": 0.73, "the_cell's_moment_μB": 0, "highest_filled_orbital": {"eV": -0.32, "percent_on_the_guest": 0}, "lowest_empty_orbital": {"eV": 2.88, "percent_on_the_guest": 0}}, "0": {"is_settled": false, "nearest_atoms_Å": {"O": [1.54, 1.54, 1.55]}, "guest_off_its_site_Å": 1.4, "largest_move_of_a_host_atom_Å": 0.45, "the_cell's_moment_μB": 0, "highest_filled_orbital": {"eV": -0.43, "percent_on_the_guest": 0}, "lowest_empty_orbital": {"eV": 5.01, "percent_on_the_guest": 0}}, "-2": {"is_settled": false, "nearest_atoms_Å": {"O": [1.53, 1.53, 1.56]}, "guest_off_its_site_Å": 1.56, "largest_move_of_a_host_atom_Å": 1.14, "the_cell's_moment_μB": 0, "highest_filled_orbital": {"eV": 2.5, "percent_on_the_guest": 2}, "lowest_empty_orbital": {"eV": 4.94, "percent_on_the_guest": 0}}}}}, "structure": {"host": {"relaxed_in": "r²SCAN", "relaxed_by": "our DFT code", "cell": {"a": 5.916, "b": 11.826, "c": 8.22}, "sites": [["Pb", "4g", 0.2027, 0.1301, 0], ["Pb", "4h", 0.1936, 0.1242, 0.5], ["Zr", "8i", 0.2397, 0.3762, 0.2504], ["O", "4e", 0, 0, 0.2963], ["O", "4f", 0, 0.5, 0.2687], ["O", "4g", 0.1987, 0.9032, 0], ["O", "4h", 0.2235, 0.8446, 0.5], ["O", "8i", 0.0328, 0.2382, 0.2205]], "starting_structure": "a measured one from the Crystallography Open Database"}, "defect_in_r²SCAN": {"supercell_vectors_Å": [[-5.916, 0.0, 8.22], [5.916, 0.0, 8.22], [0.0, 11.826, 0.0]], "the_16_nearest_atoms_from_the_guest_by_charge_Å": {"+1, not settled": [["O", 0.18, 0.56, -1.42], ["O", 0.16, 0.58, 1.42], ["O", -1.2, -1.04, 0.0], ["Zr", -1.54, -0.82, -2.09], ["Zr", -1.54, -0.82, 2.09], ["Pb", -2.02, 2.23, 0.0], ["O", 1.82, 2.61, 0.0], ["Zr", 1.38, 2.18, -1.99], ["Zr", 1.38, 2.18, 2.0], ["O", -0.1, -2.29, 2.45], ["O", -0.11, -2.3, -2.44], ["O", -2.73, 0.93, -1.77], ["O", -2.74, 0.93, 1.77], ["O", 1.21, -3.5, 0.0], ["O", 3.17, 0.93, 1.9], ["O", 3.18, 0.94, -1.9]], "0": [["O", 0.17, 0.56, -1.43], ["O", 0.17, 0.56, 1.43], ["O", -1.21, -1.03, 0.0], ["Zr", -1.57, -0.8, 2.1], ["Zr", -1.57, -0.79, -2.1], ["Pb", -1.88, 2.26, 0.0], ["O", 1.83, 2.61, 0.0], ["Zr", 1.39, 2.19, -2.0], ["Zr", 1.39, 2.19, 2.0], ["O", -0.07, -2.26, -2.47], ["O", -0.07, -2.26, 2.47], ["O", -2.8, 0.85, -1.9], ["O", -2.8, 0.86, 1.9], ["O", 1.18, -3.48, 0.0], ["O", 3.17, 0.92, -1.91], ["O", 3.18, 0.93, 1.91]], "-2": [["O", 0.27, 0.45, 1.45], ["O", 0.28, 0.45, -1.45], ["O", -1.16, -1.07, 0.0], ["Zr", -1.47, -0.92, -2.08], ["Zr", -1.47, -0.92, 2.09], ["Pb", -1.86, 2.36, 0.01], ["O", 1.96, 2.44, 0.0], ["Zr", 1.49, 2.06, 1.99], ["Zr", 1.49, 2.06, -1.99], ["O", 0.11, -2.33, 2.46], ["O", 0.11, -2.33, -2.46], ["O", -2.74, 0.69, 2.02], ["O", -2.74, 0.7, -2.03], ["O", 3.28, 0.79, 1.93], ["O", 3.29, 0.79, -1.93], ["O", 0.0, 3.49, 2.06]]}}}, "notes": {"on all the methods": ["The perfect crystal gains by a distortion that a defect or a carrier set off in another calculation, so it is probably unstable at 0 K. These numbers count from the undistorted form, and a state whose cell has taken up that distortion comes out too low.", "Charges from +2 to −2 were calculated, in a supercell of 80 atoms whose images lie 10.1 Å apart. There, at one mean-value k-point, away from Γ, VASP relaxed 107 defect structures with PBEsol, and then, with r²SCAN, the best at each charge that the defect held. A relaxation stops, often at its first step in the second functional, once it is predicted to gain under 4 meV more in the first or 8 meV in the second (16 after its first step), and that gain is counted. One that runs out of steps may have up to 50 meV left. The size correction (after Kumagai and Oba) uses a static permittivity of 46 to 157 by axis. Of the structures in PBEsol, 48 began from random distortions on the reported site, at charges of +2, 0, −1 and −2, and 14 of these came to no usable end. Where PBEsol left other forms near the best there, the lowest few were relaxed in r²SCAN too. That stage found no clearly lower state that is counted. Each of two sites of Pb had its own search through the charges. The numbers here are for the site Pb1, on which the defect costs least in r²SCAN, to within 0.1 eV, in mid-gap.", "An electron that might trap itself beside it wasn't sought.", "An element's sites are numbered in the order in which the structure lists them.", "Every value leaves out spin–orbit coupling, which in r²SCAN narrows the host's gap by 0.29 eV (9%).", "The host was relaxed with its symmetry kept. On a coarser k-mesh that both codes took, VASP's gap with the supercell's PAW files differs from our DFT code's in HSE06 by +0.016 eV (+0.4%), and in DD-RSH-CAM by +0.048 eV (+1.1%). The conduction-band bottom is set by our DFT code's gap, so depths below it from VASP's cells would change by as much against VASP's own.", "DD-RSH-CAM's share of exact exchange comes from the electronic permittivity in r²SCAN, and wasn't made self-consistent. Fitted to the screening in the random-phase approximation on r²SCAN's bands, its inverse range is 1.36 Å⁻¹.", "The search can still miss a lower structure. In 91 settled defects of a random sample, twelve further random starting structures at each charge that they held lowered the least energy at some Fermi level by over 0.1 eV in 11, in r²SCAN's first supercell. The median of those falls was 0.4 eV (17% of the gap), and the largest 1.9 eV. Counting unstable charges too, 27 of 424 states fell by over 0.1 eV. This record's values include no such further random structures.", "To scale any error here, 0.1 eV is 2.6% of this crystal's gap in HSE06. The tests and other runs of ours that the methods' notes cite mostly used earlier builds of the programs."], "on r²SCAN": ["Unless it is said below, a deep level stays put while those edges move, so its depth changes by that edge's shift.", "With r²SCAN, VASP also relaxed the states that are stable or nearly so in a larger supercell, of 160 atoms whose images lie 14.4 Å apart, and corrected them likewise. That changed their energies by +0.02 eV at +1 with the hole trapped, +0.02 eV at 0, +0.13 eV at −1 and +0.26 eV at −2. The results include those changes, while the structures and the relaxation that follows a capture are the first cell's. Any other charge takes the change of the nearest one that was repeated without a trapped carrier. Counting from the valence-band top, the first cell alone gave (+1/0) at 0.38 eV; (0/−2) at 3.59 eV. Not all of that is settled. A still larger cell might move (0/−2) by up to as much again, either way.", "The level (0/−2) takes more than one electron at once (negative U), and there the charge −1 lies 0.44 eV higher.", "At a charge of 0, it has 3 O at 1.55 to 1.59 Å, where Pb had 4 O at 2.41 to 2.68 Å (of which 1 O is now 3.67 Å away), and lies 1.4 Å off the site. At a charge of −2, it has 3 O at 1.54 to 1.57 Å, where Pb had 4 O at 2.41 to 2.68 Å (of which 1 O is now 4.09 Å away), and lies 1.5 Å off the site, and one O atom has moved 1.3 Å towards the defect's site. At a charge of +1 the defect has the localised hole. 30% of its orbital is on one Pb, with 47% in all on three O nearby. The Pb's 4 bonds to O, of 2.37 to 2.54 Å, shorten by between 0.10 and 0.23 Å.", "These energies put the crystal 34 meV per atom above its competing phases of other formulas, so it is taken as level with them, which narrows the chemical potentials' range or fixes them.", "Of that relaxation, 0.16 eV is the correction for the cell's size, mostly for the ions' polarisation beyond it. The motion and its forces are only those within the cell. By the forces that set off that motion, the phonons' mean energy is 43 meV, and so the Huang–Rhys factor is 17. That makes the band 0.41 eV wide at half its height in the cold, and 0.50 eV at 300 K. The two states' parabolas cross 2.3 eV up, which is the classical barrier to capture without light. Any error in HSE06's gap passes into these energies. That isn't among the levels above, since the state at a charge of −1 misses being stable by 0.44 eV where it comes nearest. In that state, with one unpaired electron and 37% of the atoms' spin on one Pb, it has 3 O at 1.54 to 1.58 Å, where Pb had 4 O at 2.41 to 2.68 Å (of which 1 O is now 4.00 Å away), and lies 1.4 Å off the site, and one O atom has moved 0.9 Å towards the defect's site. Stiff modes rule the phonons' mean energy, so the Huang–Rhys factor is a lower bound. The hole is taken from its band's edge, though by this method it first traps itself in this crystal, by perhaps 0.29 eV, which would lower the zero-phonon line by as much. In our tests of an earlier version of this method in GaN, emission peaks were 0.15 to 0.9 eV too low, or 4 to 26% of its gap.", "At a charge of −2 at least one starting structure didn't settle, or moved atoms too far out for this cell, and is left out. That near the conduction-band bottom, and at so high a charge, (0/−2) may not lie in the gap at all, given the error of the correction for the cell's size.", "The levels on the other site are only for information, and are from r²SCAN's energies in the first supercell, counted from HSE06's valence-band top. On Pb2 it costs 0.12 eV more in mid-gap, and has (+1/0) at 0.14 eV; (0/−2) at 3.72 eV, though that isn't settled. On Pb2 the levels aren't settled, since at a charge of −2 a rearrangement reached the far half of the cell. Started from the same rearrangement, the perfect supercell gains nothing that matters in PBEsol, so the rearrangement is the defect's own, and reaches too far for this cell. So a lower state on another site may have been missed.", "These further numbers aren't settled. A state at a charge of +2 isn't counted, since this method can't put a further, loosely held hole on the same footing as the trapped first one. If it is counted, then by r²SCAN's own states, at +2, 0, −1 and −2, without the trapped one, (+2/0) lies 0.28 eV above the valence-band top.", "A hole traps itself beside it by 0.38 eV, and in the perfect crystal by perhaps 0.29 eV, so the defect hardly binds it, and the energy and levels at a charge of +1 aren't counted.", "These numbers aren't settled, and are only for information. With the Fermi level at the valence-band top, the formation energy came out at 1.11 eV at a charge of +1. A localised carrier's energy is from an orbital of the distorted cell without it, and moves with its band edge from r²SCAN to HSE06. Counted from the valence-band top, the runs put the level (+1/0) at 0.38 eV.", "O₂ is taken as no richer than at 1000 K and 1 bar, and all else is at 0 K.", "In GaN, two holes that spread as far over their neighbours as this one still came out about 0.2 eV too deep, or 6% of its gap, in the larger supercell. In such a compound of Pb, HSE06's gap may be too wide as well as too narrow, and the levels' depths err with it. The edges' error also passes into the formation energies of charged states, and of those with a shallow or localised carrier.", "The chemical potentials rest on energies at 0 K in r²SCAN, by our DFT code, of the elements, the host and any competing phases, each relaxed within its symmetry and searched for lower magnetic states in small cells. Those phases were picked from lists of known and predicted crystals by earlier calculations and learned potentials' estimates, so one may have been missed. Unmeasured cells that seem to be only the host with a little of the guest weren't counted.", "The formation energy depends only on the difference between the two chemical potentials, and other pairs may give the same.", "Between the charges 0 and −2 this Be's Bader charge changes by only 0.01 e, so the carriers that make that difference probably lie mostly on the host's atoms.", "Only the nearest neighbours are listed, so longer bonds may be left out."], "on HSE06": ["Our DFT code then relaxed the perfect cell and five of the defect's structures in HSE06, on the same lattice. The perfect cell's atoms moved by up to 0.05 Å, which gained 0.08 eV, and the defect's structures were given the same moves beforehand. The valence-band top and the gap of 3.92 eV are HSE06's by our DFT code for the crystal's own cell, whose atoms were relaxed likewise, but on a k-mesh and with its symmetry kept. That widened the gap by 0.07 eV.", "The study in r²SCAN has these doubts. A hole traps itself beside it by 0.38 eV, and in the perfect crystal by perhaps 0.29 eV, so the defect hardly binds it, and the energy and levels at a charge of +1 aren't counted. The hybrid started only from its structures, so a level beside a charge of +1 isn't settled here either.", "At each structure's end our DFT code searched for a lower electronic state, with the net spin free. The atoms were held in that search, so it can miss a state that is lower only once they have moved. For the states that count it found none more than 0.03 eV lower.", "With r²SCAN, VASP also relaxed the states that are stable or nearly so in a larger supercell, of 160 atoms whose images lie 14.4 Å apart, and corrected them likewise. That changed their energies by +0.02 eV at +1, +0.02 eV at 0, +0.13 eV at −1 and +0.26 eV at −2. HSE06 wasn't run in that cell, and its energies at those charges are given the same changes. A still larger cell might move a level by up to as much again, either way. Any other charge takes the change of the nearest one that was repeated without a trapped carrier. Where its own hole is spread and not trapped, that state takes the change of the one without it.", "As the Fermi level rises through the gap, the defect's charge seems to go from +2 to 0, then −2. (+2/0) isn't settled, and came out 0.26 eV above the valence-band top and 3.67 eV below the conduction-band bottom. It takes more than one electron at once, but there the charge +1 lies 0.05 eV higher, so near that a negative U isn't shown. (0/−2) lies 3.72 eV above the valence-band top and 0.20 eV below the conduction-band bottom. It takes more than one electron at once (negative U), and there the charge −1 lies 0.40 eV higher.", "Counting from the valence-band top, the study from r²SCAN's energies, in HSE06's gap of 3.85 eV on r²SCAN's structure, has (+1/0) at 0.38 eV; (0/−2) at 3.71 eV. That study's energy at a charge of +1 isn't plain r²SCAN's, whose self-interaction tends to spread a carrier. The trapped hole's energy is taken from its orbital, as calculated in the same structure without that carrier. Not all of that study's levels are settled.", "At a charge of 0, it has 3 O at 1.56 Å, where Pb had 4 O at 2.37 to 2.74 Å (of which 1 O is now 3.76 Å away), and lies 1.4 Å off the site. At a charge of +2, it has 3 O at 1.53 to 1.59 Å, where Pb had 4 O at 2.37 to 2.74 Å (of which 3 O are now 3.75 to 4.33 Å away), and lies 1.8 Å off the site, and 2 O atoms have moved 0.7 Å off their sites. At a charge of −2, it has 3 O at 1.55 Å, where Pb had 4 O at 2.37 to 2.74 Å (of which 1 O is now 4.18 Å away), and lies 1.5 Å off the site, and one O atom has moved 1.2 Å towards the defect's site.", "The defect's own relaxation in HSE06 gained 0.08 eV at +2, 0.03 eV at +1, 0.03 eV at 0, 0.04 eV at −1 and 0.06 eV at −2. With self-interaction taken out, the study in r²SCAN traps a hole 0.38 eV from the valence-band top, at a charge of +1. Methods can differ by half an eV or more on such a carrier, even on one structure.", "The following capture's numbers are only for information, and aren't settled, since one of its two states isn't counted as stable. At a charge of −2 the defect can capture a hole from the valence-band top, which frees 3.32 eV. The atoms then move, by 5.8 amu^½ Å in mass-weighted distance, and give 0.85 eV to phonons, so the emission peaks at 2.47 eV. Of that relaxation, 0.17 eV is the correction for the cell's size, mostly for the ions' polarisation beyond it. The motion and its forces are only those within the cell. By the forces that set off that motion, the phonons' mean energy is 42 meV, and so the Huang–Rhys factor is 20. That makes the band 0.44 eV wide at half its height in the cold, and 0.54 eV at 300 K. The two states' parabolas cross 1.8 eV up, which is the classical barrier to capture without light. Any error in HSE06's gap passes into these energies. This capture is at the level (−1/−2), 3.32 eV above the valence-band top and 0.60 eV below the conduction-band bottom. That isn't among the levels above, since the state at a charge of −1 misses being stable by 0.40 eV where it comes nearest. In that state, with one unpaired electron and 37% of the atoms' spin on one Pb, it has 3 O at 1.55 Å, where Pb had 4 O at 2.37 to 2.74 Å (of which 1 O is now 4.07 Å away), and lies 1.4 Å off the site, and one O atom has moved 0.9 Å towards the defect's site.", "At a charge of −2 at least one starting structure didn't settle, or moved atoms too far out for this cell, and is left out. That near the valence-band top, and at so high a charge, (+2/0) may not lie in the gap at all, given the error of the correction for the cell's size. That near the conduction-band bottom, and at so high a charge, (0/−2) may not lie in the gap at all, given the error of the correction for the cell's size.", "The levels on the other site are only for information, and are from r²SCAN's energies in the first supercell, counted from HSE06's valence-band top. On Pb2 it costs 0.12 eV more in mid-gap, and has (+1/0) at 0.14 eV; (0/−2) at 3.72 eV, though that isn't settled. On Pb2 the levels aren't settled, since at a charge of −2 a rearrangement reached the far half of the cell. Started from the same rearrangement, the perfect supercell gains nothing that matters in PBEsol, so the rearrangement is the defect's own, and reaches too far for this cell. So a lower state on another site may have been missed.", "In such a compound of Pb, HSE06's gap may be too wide as well as too narrow, and the levels' depths err with it.", "This Be has no valence electron left to give once the defect's charge is 0, so at +2 the further holes are on the host's atoms.", "Only the nearest neighbours are listed, so longer bonds may be left out."], "on DD-RSH-CAM": ["Our DFT code then relaxed the perfect cell and five of the defect's structures in DD-RSH-CAM, on the same lattice. The perfect cell's atoms moved by up to 0.17 Å, which gained 0.35 eV, and the defect's structures were given the same moves beforehand. The valence-band top and the gap of 4.42 eV are DD-RSH-CAM's by our DFT code for the crystal's own cell, whose atoms were relaxed likewise, but on a k-mesh and with its symmetry kept. That widened the gap by 0.08 eV. DD-RSH-CAM's share of exact exchange falls from 100% at short range to 18% at long range, which is the inverse of the crystal's electronic permittivity, and is half way between at 0.4 Å. Where a band edge is made of d levels whose shell isn't full, DD-RSH-CAM's gap can be far too wide: by 1 to 3 eV in the monoxides from MnO to NiO (Liu et al., 2020, J. Phys.: Condens. Matter 32, 015502). In our tests it is 0.7 eV too wide in TiO₂, whose shell is empty, and in LiCoO₂, whose cobalt has no moment, it is 6.5 eV where HSE06 gives 4.2.", "At each structure's end our DFT code searched for a lower electronic state, with the net spin free. The atoms were held in that search, so it can miss a state that is lower only once they have moved. For the states that count it found none more than 0.03 eV lower.", "With r²SCAN, VASP also relaxed the states that are stable or nearly so in a larger supercell, of 160 atoms whose images lie 14.4 Å apart, and corrected them likewise. That changed their energies by +0.02 eV at +1, +0.02 eV at 0, +0.13 eV at −1 and +0.26 eV at −2. DD-RSH-CAM wasn't run in that cell, and its energies at those charges are given the same changes. A still larger cell might move a level by up to as much again, either way. Any other charge takes the change of the nearest one that was repeated without a trapped carrier. Where its own hole is spread and not trapped, that state takes the change of the one without it.", "Its levels in DD-RSH-CAM aren't settled, since the perfect crystal itself gains 0.35 eV in that hybrid, on r²SCAN's lattice, by the distortion that the defect sets off.", "Counting from the valence-band top, the study from r²SCAN's energies, in HSE06's gap of 3.9 eV, has (+1/0) at 0.38 eV; (0/−2) at 3.71 eV. That puts (+1/0) 3.47 eV and (0/−2) 0.15 eV below HSE06's conduction-band bottom. That study's energy at a charge of +1 isn't plain r²SCAN's, whose self-interaction tends to spread a carrier. The trapped hole's energy is taken from its orbital, as calculated in the same structure without that carrier. Not all of that study's levels are settled.", "These further numbers aren't settled. By DD-RSH-CAM's own states, at +2, +1, 0, −1 and −2, the metastable (+1/0) lies 0.41 eV above the valence-band top, (+2/0) lies 0.55 eV above the valence-band top and (0/−2) lies 0.33 eV below the conduction-band bottom."]}, "run_times": ["HSE06 single point, with a search for lower states, in our DFT code (80 atoms): 17 s on one H100.", "HSE06 relaxation, with a search for lower states, in our DFT code (80 atoms): 17 s on one H200.", "HSE06 band edges of the host in our DFT code (40 atoms): 43 s on 16 vCPUs (AMD EPYC).", "HSE06 relaxation of the host's own cell in our DFT code (40 atoms): 519 s on 8 vCPUs (Intel Xeon).", "HSE06 band edges of the host in our DFT code (40 atoms): 272 s on 8 vCPUs (Intel Xeon).", "HSE06 relaxation, with a search for lower states, in our DFT code, 5 runs (80 atoms): 1,171 to 6,236 s each on 8 vCPUs (AMD EPYC, Intel Xeon).", "DD-RSH-CAM single point, with a search for lower states, in our DFT code (80 atoms): 790 s on 8 vCPUs (AMD EPYC).", "DD-RSH-CAM relaxation, with a search for lower states, in our DFT code, 7 runs (80 atoms): 965 to 3,120 s each on 8 vCPUs (AMD EPYC, Intel Xeon).", "DD-RSH-CAM band edges of the host in our DFT code (40 atoms): 105 s on 16 vCPUs (AMD EPYC).", "DD-RSH-CAM relaxation of the host's own cell in our DFT code (40 atoms): 431 s on 8 vCPUs (AMD EPYC).", "DD-RSH-CAM band edges of the host in our DFT code (40 atoms): 444 s on 8 vCPUs (Intel Xeon).", "HSE06 single point, with a search for lower states, in our DFT code (80 atoms): 531 s on 8 vCPUs (AMD EPYC).", "HSE06 single point of a reference in our DFT code, 2 runs (1 to 2 atoms): 10 to 18 s each on 8 vCPUs (AMD EPYC).", "r²SCAN single point, with a search for lower states, in our DFT code, 4 runs (80 atoms): 62 to 173 s each on 8 vCPUs (AMD EPYC, Intel Xeon).", "r²SCAN single point of a reference in our DFT code, 2 runs (1 to 2 atoms): 3 to 4 s each on 8 vCPUs (AMD EPYC)."]}